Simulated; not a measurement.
{"material": "amorphous Ta₆₅Sc₃₅ oxide", "nominal_atomic_percent": {"O": 68.25, "Sc": 11.11, "Ta": 20.63}, "how_its_cells_were_made": "The learned potential PET-MAD-S 1.6 cooled 6 melts of about 101 atoms (starting temperature 4000 to 4400 K) at 88 to 97 K/ps, with its pressure corrected to DFT's, to 45% of their starting temperature, and then to 300 K in a few ps. VASP, in r²SCAN+rVV10 without spin, then relaxed each glass's atoms and volume at 0 K. Springs kept the hot anions from pairing. So fast a quench leaves more disorder than a real glass has, and the composition may really crystallise or unmix.", "cells": 6, "density": {"method": "The volume that VASP's r²SCAN+rVV10 gave after the learned potential's quench.", "known_error": "It was 4% from the measured density (root mean square) in 45 oxide glasses and dense films.", "g_per_cm3": 6.79}, "thermal_conductivity": {"method": "Calculated by the harmonic theory of Allen and Feldman, in r²SCAN+rVV10 without spin, by our plane-wave PAW DFT code. That relaxed each cell's atoms again at its volume, to 0.003 eV/Å, and found its force constants by perturbation theory, at 500 eV and Γ. They were interpolated to 4×4×4 wavevectors, with the long-ranged forces of the Born charges. A mode's diffusivity sums its couplings to the others by the heat flux, and we gave that sum's delta function a Gaussian's standard deviation of 1.1 meV, which is four spacings of the lower half of the modes. The modes have Bose–Einstein statistics, and the structure is frozen at every temperature. Anharmonicity, the long free paths of sound waves, any electrons' heat and a film's interfaces are left out.", "known_error": "It usually reads low, and it failed its check on films. For about 55 bulk oxide glasses at room temperature, it gave a median 0.8 of the measured value, and 0.65 to 1.1 for eight in ten. About a quarter of those were measured as diffusivities, which we multiplied by our own heat capacities. For 19 oxide and nitride films the median was 0.8 too, but that range was 0.5 to 1.6, and it predicted the changes between one laboratory's films no better than assuming none. In–Zn and In–Ga–Zn oxides read 0.45 to 0.75, and no oxide of Hf or Zr could be checked. Other temperatures are nearly unchecked, and the cold values can be much lower still, as Si₃N₄'s was at 100 K.", "numerical_tests": "In tests on three to fourteen oxide cells each, other k-points, a higher cutoff or HSE06 moved the value at 300 K by under 2%. Twice the atoms moved Al₂O₃'s by 2%, and SiO₂'s by −1 ± 8%. VASP's force constants, with our own sum, agreed within 3% in two cells.", "cautions": ["Some of these results are doubtful; see the notes after them."], "at_300_k_w_per_m_k": 0.807, "its_standard_error_over_the_cells": 0.01, "by_cell_at_300_k_w_per_m_k": {"1": 0.805, "2": 0.834, "3": 0.828, "4": 0.827, "5": 0.746, "6": 0.801}, "thermal_diffusivity_at_300_k_mm2_per_s": 0.342, "by_temperature_w_per_m_k": {"100 K": 0.394, "150 K": 0.55, "200 K": 0.664, "250 K": 0.747, "300 K": 0.807, "400 K": 0.884, "500 K": 0.928, "600 K": 0.955}, "notes_on_the_results": {"cautions": ["In cells 1, 3 and 4, some interpolated modes away from Γ are imaginary, and are left out.", "In cells 1 and 4, halving or doubling the Gaussian changes the value at 100 K by 11 to 12%."]}}, "minimum_thermal_conductivity": {"method": "Cahill and Pohl's formula, for comparison, with the speeds of sound from Voigt's averages of VASP's r²SCAN+rVV10 elastic constants. For those a learned potential proposed how the ions follow a strain.", "known_error": "For about 75 oxides and nitrides, the value at 300 K was a median 1.0 times the measured one, and 0.7 to 1.6 for eight in ten. Such cells' Young's moduli average about a fifth under the measured ones, so the speeds are probably a tenth low.", "longitudinal_and_transverse_speeds_km_per_s": [4.68, 2.52], "at_300_k_w_per_m_k": 0.89, "at_high_temperature_w_per_m_k": 0.98}, "thermodynamics": {"method": "Our harmonic sums over the same r²SCAN+rVV10 modes of our DFT code, at constant volume.", "known_error": "They weren't checked against measurements. They leave out anharmonicity, expansion, the glass transition and the configurational entropy.", "heat_capacity_j_per_g_k": {"100 K": 0.142, "150 K": 0.216, "200 K": 0.273, "250 K": 0.315, "300 K": 0.347, "400 K": 0.389, "500 K": 0.413, "600 K": 0.428}, "vibrational_entropy_at_300_k_j_per_k_and_mole_of_atoms": 19.5, "zero_point_energy_mev_per_atom": 71.2}, "vibrations": {"method": "Our sums over the same harmonic r²SCAN+rVV10 modes and Allen–Feldman diffusivities of our DFT code, with the cells pooled. A participation ratio is 1 where all atoms share a mode's energy equally.", "known_error": "They weren't checked against measurements. In four cells of various glasses, VASP's wavenumbers agreed within about 5 cm⁻¹ (root mean square). So small a cell describes the lowest band poorly, and overstates a localised mode's participation ratio.", "columns": ["per cent of the modes", "their mean diffusivity in mm²/s", "per cent of the conductivity at 300 K", "their mean participation ratio at Γ", "per cent of the infrared intensity at Γ, by the Born charges of every cell"], "by_wavenumber_per_cm": {"0 to 100": [9.2, 0.566, 20.3, 0.22, 0.7], "100 to 200": [17.0, 0.363, 23.3, 0.34, 4.5], "200 to 300": [16.9, 0.332, 19.7, 0.4, 13.7], "300 to 400": [15.8, 0.31, 15.4, 0.39, 19.6], "400 to 500": [12.6, 0.252, 8.7, 0.32, 16.2], "500 to 600": [8.6, 0.244, 4.8, 0.23, 15.9], "600 to 700": [8.1, 0.274, 4.1, 0.23, 16.0], "700 to 800": [4.7, 0.291, 2.0, 0.22, 7.8], "800 to 900": [3.9, 0.276, 1.3, 0.18, 3.6], "900 to 1000": [2.9, 0.133, 0.4, 0.11, 1.9], "1000 to 1100": [0.2, 0.014, 0.0, 0.06, 0.1]}}, "dielectric_response": {"method": "Perturbation theory in r²SCAN+rVV10 by our DFT code, on a shifted 2×2×2 mesh, with the ions' part from the harmonic modes at Γ. One soft mode can dominate that part in a cell, so these are medians over every cell.", "known_error": "These weren't themselves checked against measurements. In 356 oxide cells both constants were a median 2% above those of a method in VASP, whose static constant erred by about 25% against measured oxides. That one was 1.6 to 1.8 times too high for five of nine films with much La or Zr, and only 0.4 to 0.6 of the four highest measured constants, those of Nb₂O₅, SrTa₂O₆, LaLuO₃ and a bismuth borate.", "electronic_dielectric_constant": 4.37, "static_dielectric_constant": 20.6, "mean_born_charges_e": {"O": -2.48, "Sc": 4.02, "Ta": 6.05}}, "run_times": ["r²SCAN+rVV10 relaxation, perturbation theory with a field and Allen–Feldman sums in our DFT code, 6 runs (100 to 101 atoms): 523 to 671 s each on 16 vCPUs (AMD EPYC)."]}